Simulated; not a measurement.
{"formula": "MnAu12Al6", "space_group": "R-3", "property": "plasma frequency and Fermi velocity", "method": {"name": "r²SCAN", "program": "The DFT code and BoltzTraP2 26.3.1", "known_error": "In our tests on 28 metals, its plasma frequencies missed the measured ones by 13% in the median and were mostly too high, most of all in the magnets Fe and FeSn, at 1.7 and 2.6 times the measured."}, "notes": ["BoltzTraP2 interpolated the bands from 903 irreducible k-points. The sums over the Fermi surface are at 300 K, without spin–orbit coupling. The plasma frequency is Drude's, unscreened. All electrons are taken to have one mean free path λ, which isn't calculated. Correlations that make electrons heavier are left out.", "These are the figures of the magnetic order that is given, and can change much with that order.", "The remaining notes are on the crystal's structure and ground state.", "r²SCAN can give a metal moments that are too large, or that the real one lacks, and can choose the wrong order."], "caution": "The crystal's structure or ground state is in some doubt; see the notes after the results.", "structure": {"cell": {"a": 11.863, "c": 8.22}, "sites": [["Mn", "3a", 0, 0, 0], ["Au", "18f", 0.0514, 0.2471, 0.9257], ["Au", "18f", 0.057, 0.2011, 0.2819], ["Al", "18f", 0.0663, 0.24, 0.5895]], "relaxed_in": "r²SCAN", "starting_structure": "a calculated one from the Alexandria database"}, "values": {"plasma_frequency_eV": 4.87, "rms_fermi_velocity_1e5_m_per_s": 7.16, "resistivity_times_mean_free_path_1e-16_ohm_m2": 15.9, "lowest_plasma_frequency_eV": 4.33, "highest_plasma_frequency_eV": 5.8, "resistivity_times_mean_free_path_along_best_axis_1e-16_ohm_m2": 11.5, "resistivity_times_mean_free_path_along_worst_axis_1e-16_ohm_m2": 19.7, "spin_polarisation_of_current_percent": 6}, "ground_state": {"method": "r²SCAN", "program": "dft", "energy_above_hull_meV_per_atom": 49, "magnetic_order": "ferromagnetic", "kind_of_order_is_decided_in_this_method": false}, "notes_on_the_results": {"notes": ["The plasma frequency is 4.33 eV in the ab plane and 5.80 along c, with a root mean square of 4.87.", "The resistivity times λ is 19.7 × 10⁻¹⁶ Ω m² in the ab plane and 11.5 along c, with a harmonic mean of 15.9.", "The mean plasma frequency is 3.55 eV for the majority spin and 3.33 eV for the minority spin, which add in squares. In these sums the two spins have 0.16 and 0.15 states per eV and atom, with root-mean-square velocities of 7.17 and 7.16 × 10⁵ m/s. With one relaxation time, the current's spin polarisation is 6%, in favour of the majority spin.", "The remaining notes are on the crystal's structure and ground state.", "The magnetic order is undecided, since the lowest states are too close to rank with confidence."]}, "run_times": {"this_property": ["r²SCAN single point with band energies, 14 runs (19 atoms, 324 k-points, spin-polarised): from 43 s (bands at 160 k-points) to 2.1 min (bands at 226 k-points) on 16 vCPUs, summing to 19 min.", "BoltzTraP2, band interpolation and Boltzmann transport, 4 runs (19 atoms): from 11 s (12 bands, 44 irreducible k-points) to 14 s (13 bands, 125 irreducible k-points) on 4 vCPUs (AMD EPYC), summing to 50 s.", "Together these used 5.1 vCPU-hours."]}}